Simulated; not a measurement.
{"formula": "KNaBa2(BO3)2", "space_group": "C2/m", "property": "spin–orbit splittings at the band edges", "method": {"name": "r²SCAN with spin–orbit coupling", "program": "dft", "known_error": "In our tests on 11 semiconductors with no atom heavier than tellurium, r²SCAN's split-off energies were typically 5% under the measured ones (in Carrier and Wei, arXiv:cond-mat/0403409), while its gaps are usually too narrow, and its spin splittings have had only one test against measurement (Sakano et al., arXiv:1205.3005)."}, "notes": ["The bands, and so the gap, were made self-consistent with spin–orbit coupling, with no atom moved.", "The crystal has an inversion, which with time reversal keeps every level twofold, so no band's spins are split.", "Coordinates of k are in the reciprocal axes of the conventional cell.", "The remaining notes are on the crystal's structure and ground state.", "The gap in r²SCAN is typically 20 to 30% too narrow, by our tests."], "values": {"r²SCAN_gap_without_the_coupling_eV": 4.02, "r²SCAN_gap_with_the_coupling_eV": 4.02, "valence_top_at": "zone-boundary point k = (0, 0, 0.5)", "conduction_bottom_at": "Γ", "valence_spin_splitting_meV": 0, "valence_spin_splitting_coefficient_α_eV_Å": 0, "conduction_spin_splitting_meV": 0, "conduction_spin_splitting_coefficient_α_eV_Å": 0}, "structure": {"cell": {"a": 9.714, "b": 5.589, "c": 6.526, "beta": 100.76}, "sites": [["K", "2a", 0, 0, 0], ["Na", "2c", 0, 0, 0.5], ["Ba", "4i", 0.3296, 0, 0.2683], ["B", "4i", 0.3384, 0, 0.7338], ["O", "4i", 0.222, 0, 0.8279], ["O", "8j", 0.1032, 0.2877, 0.3187]], "relaxed_in": "r²SCAN", "starting_structure": "a calculated one from the Open Quantum Materials Database"}, "ground_state": {"method": "r²SCAN", "program": "dft", "energy_above_hull_meV_per_atom": 0, "magnetic_order": "none"}, "notes_on_the_results": {"notes": ["Without the coupling, neither edge is a threefold level that lies clear of the other bands, so no split-off energy is given."]}, "run_times": {"this_property": ["r²SCAN+SOC single point with band energies (12 atoms, 48 k-points, with a search for the band edges over many further k-points): 9 s on 16 vCPUs (AMD EPYC)."]}}